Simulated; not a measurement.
{"formula": "Rb2CaThO4", "space_group": "P2/m", "property": "refractive index and optical absorption", "method": {"name": "r²SCAN by independent particles, moved to HSE06's gap, without excitons, local fields, phonons or spin–orbit coupling", "program": "dft", "known_error": "In our tests on 54 crystals with direct gaps over 1.2 eV, it missed the refractive index measured below the gap by 3% on average, while Abbe numbers were about a quarter too high, and absorption near the edge was often only half the measured."}, "notes": ["The remaining notes are on the crystal's structure and ground state.", "The gap in r²SCAN is typically 20 to 30% too narrow, by our tests.", "With spin–orbit coupling a gap in r²SCAN is usually too narrow, so it needn't be nearer the real one than the gap without."], "caution": "Some of these results are doubtful; see the notes after them.", "structure": {"cell": {"a": 6.174, "b": 3.662, "c": 6.846, "beta": 107.6}, "sites": [["Rb", "1a", 0, 0, 0], ["Rb", "1e", 0.5, 0.5, 0], ["Ca", "1f", 0, 0.5, 0.5], ["Th", "1g", 0.5, 0, 0.5], ["O", "2m", 0.2422, 0, 0.6782], ["O", "2n", 0.2836, 0.5, 0.3184]], "relaxed_in": "r²SCAN", "starting_structure": "a calculated one from the Alexandria database"}, "values": {"refractive_index_at_long_wavelengths": 1.81, "electronic_permittivity": 3.26, "refractive_index_at_589_nm": 1.83, "refractive_index_at_589_nm_by_polarisation": {"at 36° from c": 1.79, "along b": 1.85, "at 18° from a": 1.86}, "birefringence_at_long_wavelengths": 0.064, "birefringence_at_589_nm": 0.069, "abbe_number": 42, "onset_of_direct_absorption_at_1_per_μm_eV": 5.06, "onset_above_band_gap_eV": 0.48, "onset_of_direct_absorption_at_10_per_μm_eV": 5.96, "direct_absorption_at_589_nm_per_μm": 0, "efficiency_of_an_ideal_solar_cell_0.5_μm_thick_by_direct_absorption_percent": 0.0}, "ground_state": {"method": "r²SCAN", "program": "dft", "energy_above_hull_meV_per_atom": 22, "magnetic_order": "none"}, "notes_on_the_results": {"notes": ["Every transition is moved up by 0.95 eV, which makes the least direct gap 4.69 eV, as in HSE06. The band gap in HSE06 is 4.59 eV, and without phonons nothing is absorbed between the two.", "The transition across r²SCAN's least direct gap, at Γ, is weak: its Kane energy 2|p|²/m is 0.03 eV, as a mean over polarisations. The first transition at that point whose mean Kane energy is 1 eV or more lies 1.45 eV higher.", "Direct absorption that is under 1 per μm, but can still matter in a thick piece, begins at the least direct gap of 4.69 eV.", "Some polarisation reaches 1 per μm at 4.90 eV, and at 5.15 eV all of them do, a spread of 0.24 eV. The first polarisation lies at 3° from a and the last along b, 90° apart.", "Up to 12 eV, the mean ε₂, smoothed by 0.1 eV, has a peak of 4.1 at 9.0 eV.", "Spin–orbit coupling, which is left out, narrows the least direct gap by 0.10 eV, and may move the onsets by as much.", "The onsets share the error of HSE06's gap. In our tests on crystals other than halides to which it gave 4 to 6 eV, HSE06 missed 14 measured band gaps by 0.4 eV on average, nearly always too narrow, and 28 edges of absorption by as much, either way."]}, "run_times": {"this_property": ["HSE06 single point with band energies (8 atoms, 45 k-points, bands at 7 k-points): 8 s on 16 vCPUs (Intel Xeon).", "r²SCAN single point with independent-particle optics (8 atoms, 120 k-points, 60-point k-mesh for the optics, 79 bands, k·p interpolation between the k-points): 52 s on 4 vCPUs (Intel Xeon).", "r²SCAN single point with independent-particle optics (8 atoms, 120 k-points, 1 k-point for the optics, 34 empty bands): 20 s on 4 vCPUs (Intel Xeon).", "Together these used 6.9 vCPU-minutes."]}}